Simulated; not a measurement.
{"formula": "V2O(BO3)", "space_group": "P2_1/c", "property": "magnetic moments under pressure", "method": {"name": "r²SCAN+U (U = 1 eV on V), from cells of slightly less and more volume with the shape and atoms relaxed, at 0 K", "program": "dft", "known_error": "In our tests of r²SCAN on three strongly magnetic metals, the net moment's fall with pressure was within 12% of the measured one in two of them, but three times too small in YFe₂, and in 29 crystals whose d ln m/d ln V was 1 or more, another meta-GGA found no magnetic order in half, and typically differed by a factor of two in the rest."}, "notes": ["The remaining notes are on the crystal's structure and ground state.", "r²SCAN+U can choose the wrong magnetic order, or give one to a crystal that really has none.", "With a U, an order of the d orbitals can distort a crystal far more than it really does."], "caution": "The crystal's structure or ground state is in some doubt; see the notes after the results.", "values": {"log_moment_slope_with_log_volume": 0.26, "hydrostatic_bulk_modulus_GPa": 166}, "structure": {"cell": {"a": 3.115, "b": 9.201, "c": 10.014, "beta": 107.44}, "sites": [["V", "4e", 0.0449, 0.113, 0.3051], ["V", "4e", 0.3272, 0.6172, 0.5618], ["B", "4e", 0.3734, 0.1606, 0.624], ["O", "4e", 0.1309, 0.5121, 0.3781], ["O", "4e", 0.2275, 0.2344, 0.4977], ["O", "4e", 0.3985, 0.0143, 0.628], ["O", "4e", 0.4949, 0.2391, 0.7489]], "relaxed_in": "r²SCAN+U (U = 1 eV on V)", "starting_structure": "a calculated one from the Open Quantum Materials Database"}, "ground_state": {"method": "r²SCAN+U", "program": "dft", "energy_above_hull_meV_per_atom": 7, "magnetic_order": "antiferromagnetic"}, "notes_on_the_results": {"notes": ["With 2% less and more volume (steps of 0.02 in ln V), and the shape and atoms relaxed, in the same magnetic order, the pressure changes by +3.45 and −3.21 GPa, which is a bulk modulus of 166 GPa. Each 1% of volume changes a by 0.53%, b by 0.28% and c by 0.22%, and the angles too.", "The integral of the spin density's size, which is 0.72 μB per atom, changes by −0.53% when squeezed and by +0.49% when stretched, so d ln m/d ln V is 0.26.", "The remaining notes are on the crystal's structure and ground state.", "The crystal's relaxation began in space group Pnma with 28 atoms in the primitive cell, and didn't keep that symmetry.", "The ground state's Fermi level lies about 0.1 eV above a gap of about 0.3 eV, with 4 electrons between them for every 56 atoms, and about 0.6 eV below a gap of about 1.6 eV, with 8 holes between them for every 56 atoms.", "The crystal comes out as a metal with its U, which suits insulators: a U favours moments, and an order of charges or orbitals that would open a gap can be missed."]}, "run_times": {"this_property": ["r²SCAN+U relaxation in a fixed cell, 7 runs (56 atoms, 162 k-points, spin-polarised): from 1.8 min (2 steps) to 4.4 min (7 steps) on 16 vCPUs (AMD EPYC), summing to 23 min."]}}